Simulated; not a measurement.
{"material": "amorphous SiO₂/largely crystalline HfO₂ with an oxide layer of 75% Tl and 25% La", "family": "dipole layers between amorphous silica and largely crystalline hafnia", "design": {"dopant": "Tl", "codopant": "La", "share": 25}, "added_cations_1e14_per_cm2": {"La": 1.81, "Tl": 5.44}, "method": "Learned potentials made this structure. NEP89 quenched the two films, and PET-MAD relaxed them, and then, with every mass set to 25 u, melted the middle of the stack at 5000 K, held it at 3200 K for 4.5 ps, cooled it to 1400 K in 9 ps and then to 100 K, and relaxed it. r²SCAN at 500 eV (PAW, Γ point, dipole correction) then relaxed it for up to 12 steps, towards 0.12 eV/Å. Atoms tagged 0 stayed where the potentials put them, and those tagged 2 moved as one body. The undoped stacks' and crystalline oxides' values were calculated beforehand in the DFT code, with the same PAW files. A threshold shift is the vacuum step of a blank, which is the same stack with a layer of HfO₂, less this stack's.", "check_against_measurements": "This method missed its check: for six elements, differences between mean shifts were 0.32 V off, where 0.25 was allowed and predicting no change gives 0.44. That supports a large change's direction, and not its size. The other quantities are unchecked. No measured shift was compared for Tl.", "limits": "There is no silicon channel, gate metal or fixed charge, and the layer was put at the interface by hand. The potentials have no explicit long-range electrostatics. PET-MAD's energies favour large dipoles more than r²SCAN's do, so it probably exaggerates differences between layers. The slab's free faces can set its gap. The melt's height is fixed by an assumed volume for each oxide, which the added thickness mostly repeats.", "note": "This is one small glass. Its step scatters from glass to glass by 0.6 to 1.2 V, depending on the layer, so only the mean of many is a prediction. A state's shares are as the DFT code divides it among the atoms, and another division would give other shares.", "zero_of_the_shifts": "The blank only adds HfO₂ to HfO₂, which should shift nothing, yet its vacuum step lies 0.26 ± 0.05 V from that of the stack with no layer, for an unknown cause. So the zero of these shifts is unsure by about that much, and those from the blank were mostly more negative than the measured ones.", "threshold_shift_of_all_cells_V": {"mean": -1.09, "standard_error": 0.087, "cells": 125, "mean_from_the_stack_with_no_layer": -0.82}, "r2SCAN": {"vacuum_step_hafnia_less_silica_eV": -1.665, "slab_gap_eV": 3.493, "highest_filled_state_shares": {"O": 0.64, "Si": 0.02, "Hf": 0.02, "Tl": 0.32, "La": 0.01}, "lowest_empty_state_shares": {"O": 0.28, "Si": 0.01, "Hf": 0.04, "Tl": 0.62, "La": 0.05}, "threshold_shift_V": -0.334, "largest_force_left_eV_per_angstrom": 0.197, "dopants": {"La": {"effective_coordination_number": 5.36, "oxygen_bond_angstrom": 2.442, "share_of_its_oxygens_on_Si": 0.12, "share_of_its_oxygens_on_Hf": 0.88}, "Tl": {"effective_coordination_number": 3.0, "oxygen_bond_angstrom": 2.569, "share_of_its_oxygens_on_Si": 0.53, "share_of_its_oxygens_on_Hf": 0.47}}, "Si_O_Si_bridges": 46, "oxygens_on_one_Si": 4, "O_O_bonds": 0}, "HSE06_on_that_structure": {"vacuum_step_hafnia_less_silica_eV": -1.763, "slab_gap_eV": 4.077}, "structure_from_the_learned_potentials": {"cell_angstrom": [10.5, 10.5, 29.0], "elements": "O O O O Si O O Si O O O Si O O Si O O Si O O O O O O O O O O Si O Si O Si O O Si O Si O O O O Si O Si O O Si O O Si Si Si O O Si O O O O O Si Si O Si Si O Si Si Si O O O O O O O O O O O Hf Hf O Hf Hf O O O O O O O O O O O O O Hf O Hf O Hf O O O Hf O O O O Hf O O O O O Hf O Hf O Hf Hf Hf Hf Hf Hf Hf Hf O O O Hf Hf O O Hf O O O Hf O Hf Tl O La Tl Tl O O Tl Tl O O O Tl La", "tags": "10111101010011110011001101001001100010001001010101010111000000010100100111211111222121211122212122222212121112221111221211211111212212222222111211111111111111", "positions_angstrom": [[1.204, 1.896, 9.726], [8.316, 8.392, 5.283], [4.14, 3.888, 11.497], [1.202, 9.788, 9.401], [1.131, 1.512, 12.502], [8.824, 4.559, 12.162], [6.318, 6.711, 5.104], [4.103, 2.232, 11.482], [1.421, 1.264, 5.358], [6.513, 0.506, 10.147], [6.534, 1.057, 5.783], [5.37, 5.598, 5.796], [4.584, 9.286, 10.152], [4.504, 5.088, 9.317], [8.982, 7.596, 10.636], [0.091, 2.676, 11.964], [9.181, 1.003, 5.424], [1.27, 0.757, 8.655], [7.304, 10.389, 12.706], [8.012, 2.142, 11.506], [0.269, 9.429, 5.559], [5.67, 9.144, 5.591], [8.066, 7.119, 11.891], [3.233, 7.381, 8.994], [2.613, 5.385, 7.399], [6.409, 5.152, 11.338], [7.86, 4.992, 7.96], [8.038, 2.604, 7.141], [4.866, 5.22, 10.89], [3.978, 0.631, 5.559], [2.709, 4.539, 6.015], [9.284, 6.274, 9.765], [3.652, 7.993, 10.447], [3.137, 3.019, 6.312], [5.168, 0.045, 7.856], [8.206, 8.943, 8.183], [2.396, 8.464, 11.327], [0.126, 0.5, 5.941], [1.202, 4.577, 5.422], [2.591, 0.856, 7.728], [2.707, 1.909, 12.227], [9.595, 8.329, 7.604], [6.825, 8.054, 5.865], [4.346, 6.744, 11.287], [2.78, 1.459, 6.227], [4.145, 1.468, 10.02], [8.992, 4.563, 5.621], [7.594, 5.607, 12.381], [10.44, 6.802, 5.63], [5.46, 1.744, 12.234], [10.389, 5.257, 6.103], [1.049, 9.303, 10.932], [3.793, 6.082, 8.239], [0.826, 0.011, 11.964], [9.374, 3.665, 9.779], [6.855, 1.005, 11.677], [3.939, 5.173, 5.127], [8.042, 10.459, 7.617], [7.034, 8.044, 7.494], [0.086, 0.824, 7.554], [4.993, 6.322, 7.196], [9.786, 8.22, 5.989], [7.77, 4.099, 6.61], [8.182, 8.718, 9.77], [9.235, 4.966, 8.83], [5.068, 0.207, 9.478], [6.305, 4.276, 5.952], [5.329, 0.082, 6.233], [9.195, 3.202, 11.347], [7.97, 1.132, 6.506], [10.423, 5.112, 7.738], [10.349, 8.245, 11.15], [9.899, 3.591, 20.281], [10.141, 2.113, 18.217], [5.808, 7.083, 23.842], [10.282, 0.097, 20.068], [7.613, 1.671, 18.128], [4.418, 5.358, 18.29], [9.722, 0.089, 16.519], [9.234, 7.268, 16.287], [8.57, 1.832, 22.08], [1.85, 8.829, 23.468], [4.437, 0.08, 22.369], [7.161, 3.608, 19.744], [9.684, 3.582, 22.369], [6.023, 5.367, 19.677], [5.848, 5.327, 21.886], [2.63, 3.588, 16.709], [1.913, 3.832, 19.634], [9.892, 7.058, 20.23], [8.25, 7.078, 23.894], [2.998, 0.08, 23.893], [3.321, 5.33, 22.081], [4.698, 3.526, 20.227], [0.557, 7.082, 23.84], [9.916, 5.274, 18.197], [5.808, 3.579, 23.844], [0.6, 8.828, 21.883], [2.998, 3.579, 23.896], [1.85, 5.329, 23.468], [8.249, 0.079, 23.892], [7.102, 8.829, 23.47], [4.695, 7.14, 20.222], [1.85, 1.828, 23.468], [7.188, 7.064, 19.83], [0.598, 5.33, 21.882], [7.662, 8.927, 18.15], [0.821, 8.612, 19.863], [7.356, 0.068, 20.044], [3.321, 1.831, 22.08], [8.572, 8.829, 22.079], [8.57, 5.331, 22.078], [8.637, 7.052, 18.176], [2.448, 10.445, 16.558], [10.235, 8.664, 18.246], [2.402, 7.232, 16.778], [8.249, 3.581, 23.896], [5.848, 1.822, 21.886], [3.499, 7.281, 18.435], [0.598, 1.821, 21.884], [3.532, 3.408, 18.461], [8.564, 3.528, 16.204], [7.101, 1.828, 23.47], [6.197, 8.867, 19.722], [3.666, 0.054, 18.132], [0.563, 5.317, 19.807], [0.76, 2.044, 19.83], [8.57, 3.603, 18.183], [4.435, 3.581, 22.372], [6.181, 1.757, 19.724], [2.998, 7.079, 23.894], [5.849, 8.828, 21.886], [4.757, 0.089, 20.137], [9.687, 0.081, 22.367], [7.101, 5.33, 23.47], [3.321, 8.83, 22.079], [0.558, 3.582, 23.838], [4.436, 7.082, 22.369], [5.808, 0.081, 23.842], [0.557, 0.08, 23.84], [0.898, 1.46, 14.082], [8.866, 0.064, 18.385], [4.855, 1.825, 18.097], [9.686, 7.08, 22.367], [1.649, 4.097, 9.991], [1.911, 6.808, 19.639], [1.079, 1.842, 16.242], [2.946, 5.429, 15.157], [9.756, 5.264, 14.993], [2.52, 9.174, 19.075], [7.318, 5.403, 17.952], [6.15, 8.526, 13.486], [7.748, 1.14, 15.221], [7.238, 5.713, 13.918], [2.369, 1.532, 18.783], [4.879, 8.814, 18.069], [6.264, 4.361, 15.643], [0.601, 8.672, 16.109]]}, "structure_after_r2SCAN": {"cell_angstrom": [10.5, 10.5, 29.0], "elements": "O O O O Si O O Si O O O Si O O Si O O Si O O O O O O O O O O Si O Si O Si O O Si O Si O O O O Si O Si O O Si O O Si Si Si O O Si O O O O O Si Si O Si Si O Si Si Si O O O O O O O O O O O Hf Hf O Hf Hf O O O O O O O O O O O O O Hf O Hf O Hf O O O Hf O O O O Hf O O O O O Hf O Hf O Hf Hf Hf Hf Hf Hf Hf Hf O O O Hf Hf O O Hf O O O Hf O Hf Tl O La Tl Tl O O Tl Tl O O O Tl La", "tags": "10111101010011110011001101001001100010001001010101010111000000010100100111211111222121211122212122222212121112221111221211211111212212222222111211111111111111", "positions_angstrom": [[1.192, 1.897, 9.729], [8.316, 8.392, 5.283], [4.165, 3.837, 11.482], [1.231, 9.778, 9.371], [1.069, 1.488, 12.501], [8.773, 4.584, 12.222], [6.318, 6.711, 5.104], [4.067, 2.18, 11.505], [1.421, 1.264, 5.358], [6.507, 0.489, 10.184], [6.534, 1.057, 5.783], [5.37, 5.598, 5.796], [4.633, 9.231, 10.126], [4.482, 5.062, 9.304], [9.02, 7.612, 10.6], [0.029, 2.671, 11.988], [9.181, 1.003, 5.424], [1.27, 0.757, 8.655], [7.389, 10.472, 12.79], [7.917, 2.213, 11.507], [0.269, 9.429, 5.559], [5.67, 9.144, 5.591], [8.106, 7.147, 11.834], [3.23, 7.367, 9.01], [2.613, 5.385, 7.399], [6.423, 5.153, 11.256], [7.86, 4.992, 7.96], [8.038, 2.604, 7.141], [4.861, 5.187, 10.871], [3.978, 0.631, 5.559], [2.709, 4.539, 6.015], [9.31, 6.292, 9.73], [3.691, 7.966, 10.457], [3.137, 3.019, 6.312], [5.168, 0.045, 7.856], [8.206, 8.943, 8.183], [2.442, 8.489, 11.329], [0.126, 0.5, 5.941], [1.202, 4.577, 5.422], [2.591, 0.856, 7.728], [2.647, 1.927, 12.266], [9.595, 8.329, 7.604], [6.825, 8.054, 5.865], [4.329, 6.696, 11.295], [2.78, 1.459, 6.227], [4.104, 1.391, 10.057], [8.992, 4.563, 5.621], [7.558, 5.683, 12.313], [10.44, 6.802, 5.63], [5.399, 1.66, 12.275], [10.389, 5.257, 6.103], [1.089, 9.286, 10.895], [3.793, 6.082, 8.239], [0.812, 0.004, 11.901], [9.361, 3.691, 9.814], [6.837, 0.992, 11.718], [3.939, 5.173, 5.127], [8.042, 10.459, 7.617], [7.034, 8.044, 7.494], [0.086, 0.824, 7.554], [4.993, 6.322, 7.196], [9.786, 8.22, 5.989], [7.77, 4.099, 6.61], [8.222, 8.753, 9.768], [9.235, 4.966, 8.83], [5.077, 0.175, 9.49], [6.305, 4.276, 5.952], [5.329, 0.082, 6.233], [9.133, 3.236, 11.378], [7.97, 1.132, 6.506], [10.423, 5.112, 7.738], [10.403, 8.22, 11.129], [9.521, 4.628, 19.978], [9.83, 3.11, 17.926], [5.464, 8.12, 23.561], [9.921, 1.121, 19.786], [7.272, 2.707, 17.89], [4.022, 6.394, 18.007], [9.275, 1.125, 16.234], [8.724, 8.298, 15.922], [8.226, 2.868, 21.798], [1.506, 9.865, 23.187], [4.093, 1.116, 22.088], [6.791, 4.642, 19.493], [9.34, 4.618, 22.088], [5.645, 6.398, 19.385], [5.504, 6.363, 21.605], [2.234, 4.509, 16.422], [1.527, 4.892, 19.307], [9.523, 8.101, 19.951], [7.906, 8.114, 23.613], [2.654, 1.116, 23.612], [2.977, 6.366, 21.799], [4.326, 4.56, 19.941], [0.213, 8.118, 23.559], [9.57, 6.337, 17.888], [5.464, 4.616, 23.562], [0.256, 9.864, 21.602], [2.654, 4.616, 23.615], [1.506, 6.366, 23.187], [7.905, 1.115, 23.611], [6.758, 9.865, 23.188], [4.34, 8.174, 19.936], [1.506, 2.864, 23.187], [6.83, 8.092, 19.526], [0.254, 6.366, 21.601], [7.287, 9.956, 17.857], [0.436, 9.649, 19.553], [6.995, 1.083, 19.771], [2.977, 2.867, 21.798], [8.228, 9.865, 21.798], [8.226, 6.367, 21.797], [8.263, 8.087, 17.87], [1.992, 11.474, 16.462], [9.874, 9.684, 17.913], [2.048, 8.324, 16.481], [7.905, 4.617, 23.615], [5.504, 2.858, 21.605], [3.122, 8.327, 18.146], [0.254, 2.857, 21.603], [3.163, 4.428, 18.173], [8.295, 4.48, 16.005], [6.757, 2.864, 23.189], [5.836, 9.884, 19.443], [3.31, 1.083, 17.941], [0.187, 6.368, 19.523], [0.415, 3.088, 19.554], [8.241, 4.619, 17.97], [4.091, 4.617, 22.091], [5.826, 2.793, 19.451], [2.654, 8.116, 23.612], [5.505, 9.864, 21.605], [4.404, 1.128, 19.88], [9.342, 1.117, 22.086], [6.757, 6.366, 23.189], [2.977, 9.866, 21.798], [0.214, 4.618, 23.557], [4.092, 8.118, 22.088], [5.464, 1.117, 23.561], [0.213, 1.116, 23.559], [0.738, 1.326, 14.066], [8.506, 1.076, 18.126], [4.507, 2.846, 17.825], [9.342, 8.117, 22.086], [1.635, 4.104, 10.024], [1.52, 7.834, 19.299], [0.684, 2.82, 15.924], [2.601, 6.462, 14.912], [9.521, 6.194, 14.935], [2.196, 10.192, 18.907], [6.962, 6.406, 17.683], [6.613, 8.748, 14.262], [7.38, 2.124, 14.952], [7.116, 5.941, 13.808], [2.063, 2.573, 18.615], [4.518, 9.856, 17.798], [5.844, 5.108, 15.564], [0.248, 9.796, 15.673]]}, "run_times": ["melt and quench of 2 cells with the learned potential PET-MAD, 64 runs (158 atoms): 2,806 to 4,915 s each on 4 vCPUs (AMD EPYC, Intel Xeon).", "r²SCAN relaxation, 125 runs (158 atoms): 82 to 870 s each on 16 vCPUs (AMD EPYC, Intel Xeon).", "HSE06 single point, 4 runs (158 atoms): 416 to 994 s each on 16 vCPUs (AMD EPYC, Intel Xeon)."]}